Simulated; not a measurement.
{"property": "capture of carriers at a defect's level", "host": "Hf₀.₅Zr₀.₅O₂ in hafnia's polar orthorhombic form, with Hf and Zr in alternate (001) planes", "formula": "HfZrO4", "space_group": "Pc", "defect": "Al on a site of Hf next to N on a site of O", "symbol": "Al_Hf–N_O", "level": "(+3/+2)", "lies_on": "site 2 of O's 4 kinds (2 Hf and 1 Zr at a mean 2.11 Å in the crystal)", "series": ["Capture at the levels of Al_Hf–N_O in Hf₀.₅Zr₀.₅O₂ in hafnia's polar orthorhombic form, with Hf and Zr in alternate (001) planes", "Capture at the (+3/+2) level of Al_Hf in Hf₀.₅Zr₀.₅O₂ in hafnia's polar orthorhombic form, with Hf and Zr in alternate (001) planes, alone and with a neighbouring defect", "Capture at the (+3/+2) level of N_O in Hf₀.₅Zr₀.₅O₂ in hafnia's polar orthorhombic form, with Hf and Zr in alternate (001) planes, alone and with a neighbouring defect"], "method": "Every value is calculated by DFT, and not measured, in our plane-wave PAW DFT code. Each is under its method's name: the screened hybrid HSE06; DD-r²SCAN, which is r²SCAN with a share of 1/ε∞ = 0.205 of unscreened exact exchange; the middle-range hybrid HISS; or plain r²SCAN, whose gap is too narrow. The cell has 144 sites, on r²SCAN's lattice, with one mean-value k-point and smooth cutoffs centred on 510 eV (HSE06 and HISS) and 540 eV (DD-r²SCAN and r²SCAN). Each charge's start came from a search of many sites, shapes and spins in r²SCAN and HSE06, on an earlier build. HSE06 relaxed those starts. To find two states that a downhill path joins, one charge's structure is then given the other charge and relaxed. Each method relaxed both states at those spins, and followed each along the line through the minima, with closed shells kept unpolarised. Lower electronic states were searched for at both minima's structures, and not at the other points. The points take a looser SCF tolerance than the default, which moved a test's energy by under 0.2 meV. Where the carrier leaves its orbital on the defect, the difference of the two curves is extended as a straight line. Levels have Kumagai and Oba's correction (Phys. Rev. B 89, 195205), and count from that method's own band edges. The ions beyond the cell are added, as a second vibration that a point charge displaces, to the relaxation energies, Huang–Rhys factors, light, barriers and cross-sections. Cross-sections follow Alkauskas, Yan and Van de Walle (Phys. Rev. B 90, 075202), on each method's anharmonic curves. All take HSE06's electron–phonon coupling with the bands within 26 meV of the edge, uncorrected for the cell's charge, and a point charge's Sommerfeld factor at HSE06's harmonic mean mass. That analysis is by our own code. There is no spin–orbit coupling, dispersion term, vibrational entropy or narrowing of the gap by vibrations.", "lab_check": {"result": "This kind missed most of the marks that were set before it was compared with measurements. Only its levels passed. The figures are HSE06's, mostly for Si, Ge and GaN, and no gate oxide or silicon nitride was checked.", "levels": "Passed in HSE06 and DD-r²SCAN, and missed in the other two. 55 of 57 were found, and missed by 0.13 eV on average (10% of the gap), and by up to 0.67. DD-r²SCAN's missed by 0.13, HISS's by 0.18 and r²SCAN's by 0.28. Differences within a host missed by 0.14 eV, which is 90% of their mean size, though those over 0.2 eV had the right sign in 93% of pairs. The only three in oxides (Ga₂O₃ and ZnO) were all about 0.4 eV too shallow (34 to 71% of their depth). HSE06's gaps of GaN and AlN are 8% too narrow, and the other hybrids' 5 to 16% too wide. Oxides' gaps may be further off.", "relaxation_energies": "Missed. 20 were too large by 0.17 eV on average (53% of the measured mean), as an offset and not a factor, and the other hybrids' were larger still. In GaN about 0.07 eV of that comes from how the measured ones are defined. Changes within a host were good to 28%, and those over 0.1 eV had the right sign in 96% of pairs. Ten phonon energies were 37% too low, largely as they leave out the ions beyond the cell.", "light": "Missed. All 16 energies were too low, by 0.45 eV on average (17%; DD-r²SCAN's missed by 12% and HISS's by 11%) and by up to 1.3 in ZnO, though changes over 0.2 eV within a host all had the right sign. Ten widths in GaN were within 11% on average, but their order was unreliable.", "cross_sections": "Missed badly. 30 of 44 got a value. The 16 that release under three times their relaxation energy were off by a median factor of 10, and by up to 10⁵. The other 14 were off by a median factor of about 6,000, and by up to 10¹⁰ or more, nearly all too low, as were all 7 at attractive centres.", "barriers": "Missed. The cross-sections' own had a value for only 11, which missed by 0.02 eV on average, or as much as their size. Of the 16 classical barriers on the curves, 8 were under 0.1 eV, and the rest were 0.12 to 2.3 eV. So a high barrier or a small cross-section here doesn't show that the real capture is slow."}, "known_error": "A random sample, of 69 levels of 25 defects, was repeated in HSE06 in a cell about twice as large, at one k-point. In gaps over 2 eV the levels moved by 0.3% of the gap on average, the relaxation energies by 1.5% of their mean and the barriers by 5% of theirs. In narrower gaps those were 1.3%, 7% and 27%, the last mostly in a few cases. Cross-sections typically moved under twofold, but at worst by over 10⁵ (in Ge). By the later, fuller set of those repeats, about one in nine distances between the minima, and one in seven Huang–Rhys factors, moved by 10% or more. Searching 26 crossings in all coordinates changed their barriers by about 20% of their mean, and lowered 5 by over 0.1 eV. In a small cell, VASP's HSE06 repeated 172 sums of the two relaxation energies to 0.3% of their mean in the wider gaps, and to 0.5% in the narrower. In one more it ended in another electronic state, and was 55% higher. A barrier that rests on an extended curve is rough. Searching 61 defects again, with three times the random moves, found a lower state at 7 of their 183 stable charges (4%).", "definitions": "Q is the mass-weighted distance along the straight line from the higher charge's minimum (x = 0) to the lower's (x = 1). A charge's relaxation energy is its energy at the other's structure above its own minimum. Its phonon energy is from the cell's curvature along Q about that minimum, and its Huang–Rhys factor counts the phonons in its relaxation. A barrier on the curves is the least classical energy at which the two states meet, with the carrier at its band's edge. Tunnelling or a crossing off the line can make a real activation energy far lower, and a repulsive centre's field adds to it. Marcus's is (released − λ)²/4λ, for the mean relaxation energy λ, where the two are within twofold. A capture is inverted if it releases more than the final charge's relaxation energy. Light's energies are vertical ones, between the level and that band's edge. They're given where they lie in the gap and both charges keep the carrier on the defect, and don't show that it glows. A width is at half height, for a Gaussian. It takes one vibration along the line for all those in the cell, and so is narrower than they would give wherever soft and stiff ones both take part. A cross-section is for direct capture by many phonons alone, into one final structure, and is the coefficient over √(3kT/m), with the density-of-states mass. It leaves out capture through excited or hydrogen-like states, other vibrations, Auger capture and light, so a real one can be far larger. The carrier is taken to be in its band, though many oxides trap holes by themselves. A host's atom between the sites, with an empty site beside it, has sometimes just swung aside by about 1 Å, with its bonds whole. A small v is a vacancy.", "notes_with_values_in_HSE06_unless_they_name_another_method": ["In this host HSE06 traps a hole with no defect, about 0.35 eV from its band's edge. So a defect binds one only by as much as its level is deeper than that.", "Some of these results are doubtful; see the notes after them."], "band_gap_eV": {"HSE06": 5.62, "DD-r²SCAN": 6.33, "HISS": 6.49, "r²SCAN": 4.47}, "level_above_valence_band_eV": {"HSE06": 2.14, "DD-r²SCAN": 2.47, "HISS": 2.69, "r²SCAN": 1.28}, "distance_between_the_minima_u½Å": {"HSE06": 2.61, "DD-r²SCAN": 2.58, "HISS": 2.57, "r²SCAN": 2.54}, "longest_move_of_an_atom_Å": {"HSE06": 0.27, "DD-r²SCAN": 0.27, "HISS": 0.27, "r²SCAN": 0.26}, "part_of_each_relaxation_energy_from_ions_beyond_the_cell_eV": 0.29, "states": [{"charge": 3, "net_spin_μB": 1, "structure_in_HSE06": "One N lies between the sites, with 2 O at 1.32 to 1.34 Å and 1 Al at 1.94 Å. One Al lies 0.98 Å from a 7-fold site of Hf, with 4 O at 1.79 to 1.89 Å, 1 N at 1.94 Å, 1 Hf at 2.91 Å and 1 Zr at 2.93 Å. A 3-fold site of O is empty, 1.84 Å from the N and 2.84 Å from the Al. Those two atoms are 1.94 Å apart.", "relaxation_energy_eV": {"HSE06": 1.55, "DD-r²SCAN": 1.6, "HISS": 1.67, "r²SCAN": 1.39}, "phonon_energy_meV": {"HSE06": 38, "DD-r²SCAN": 40, "HISS": 40, "r²SCAN": 38}, "Huang_Rhys_factor": {"HSE06": 36.0, "DD-r²SCAN": 37.0, "HISS": 38.0, "r²SCAN": 32.0}}, {"charge": 2, "net_spin_μB": 0, "structure_in_HSE06": "One N lies between the sites, with 2 O at 1.45 Å, 1 Al at 1.89 Å and 1 Hf at 2.91 Å. One Al lies 0.77 Å from a 7-fold site of Hf, with 4 O at 1.80 to 1.91 Å and 1 N at 1.89 Å. A 3-fold site of O is empty, 1.61 Å from the N and 2.66 Å from the Al. Those two atoms are 1.89 Å apart.", "relaxation_energy_eV": {"HSE06": 1.58, "DD-r²SCAN": 1.63, "HISS": 1.69, "r²SCAN": 1.47}, "phonon_energy_meV": {"HSE06": 41, "DD-r²SCAN": 42, "HISS": 44, "r²SCAN": 41}, "Huang_Rhys_factor": {"HSE06": 35.0, "DD-r²SCAN": 35.0, "HISS": 36.0, "r²SCAN": 33.0}}], "electron_capture": {"reaction": "Al_Hf–N_O(+3) + e⁻ → Al_Hf–N_O(+2)", "centre": "attractive", "energy_released_eV": {"HSE06": 3.48, "DD-r²SCAN": 3.86, "HISS": 3.81, "r²SCAN": 3.18}, "Marcus's_barrier_eV": {"HSE06": 0.59, "DD-r²SCAN": 0.78, "HISS": 0.67, "r²SCAN": 0.54}, "emitted_light_eV": {"HSE06": 1.9, "DD-r²SCAN": 2.23, "HISS": 2.12, "r²SCAN": 1.71}, "its_width_at_0_K_eV": {"HSE06": 0.62, "DD-r²SCAN": 0.64, "HISS": 0.66, "r²SCAN": 0.6}, "absorbed_light_that_frees_the_carrier_eV": {"HSE06": 5.04, "DD-r²SCAN": 5.46, "HISS": 5.47}, "doubts_on_the_cross_section": "An attractive centre often captures much faster through its hydrogen-like states.", "direct_multiphonon_cross_section_at_300_K_cm²": {"HSE06": 2.6e-20, "DD-r²SCAN": 2.4e-22, "HISS": 4.1e-21, "r²SCAN": 1.7e-19}, "its_range_among_the_hybrids_in_decades": 2.0, "in_HSE06": {"coupling_eV_per_u½Å": 0.018, "coupling_taken_at": "Al_Hf–N_O(+2)", "Sommerfeld_factor_at_300_K": 28.0, "coefficient_at_300_K_cm³_per_s": 2.3e-13, "cross_section_cm²": {"150 K": 3.6e-21, "450 K": 2.6e-19}, "its_activation_energy_near_300_K_eV": 0.12}}, "hole_capture": {"reaction": "Al_Hf–N_O(+2) + h⁺ → Al_Hf–N_O(+3)", "centre": "repulsive", "energy_released_eV": {"HSE06": 2.14, "DD-r²SCAN": 2.47, "HISS": 2.69, "r²SCAN": 1.28}, "barrier_on_the_curves_eV": {"HSE06": 0.06, "r²SCAN": 0.0}, "Marcus's_barrier_eV": {"HSE06": 0.05, "DD-r²SCAN": 0.11, "HISS": 0.15, "r²SCAN": 0.0}, "emitted_light_eV": {"HSE06": 0.58, "DD-r²SCAN": 0.87, "HISS": 1.02}, "its_width_at_0_K_eV": {"DD-r²SCAN": 0.64, "HISS": 0.67}, "absorbed_light_that_frees_the_carrier_eV": {"HSE06": 3.71, "DD-r²SCAN": 4.1, "HISS": 4.38, "r²SCAN": 2.75}, "doubts_on_the_cross_section": "With the coupling at Al_Hf–N_O(+2) instead, HSE06 gives 8.7e-20 cm².", "direct_multiphonon_cross_section_at_300_K_cm²": {"HSE06": 1.8e-18, "DD-r²SCAN": 3e-19, "HISS": 1.2e-19, "r²SCAN": 7.2e-18}, "its_range_among_the_hybrids_in_decades": 1.2, "in_HSE06": {"coupling_eV_per_u½Å": 0.03, "coupling_taken_at": "Al_Hf–N_O(+3)", "Sommerfeld_factor_at_300_K": 0.00048, "coefficient_at_300_K_cm³_per_s": 1.3e-11, "cross_section_cm²": {"150 K": 1.3e-19, "450 K": 6.8e-18}, "its_activation_energy_near_300_K_eV": 0.09}}, "agreement_between_methods": {"the_level_lies": {"in the gap's lower half": "HSE06, DD-r²SCAN, HISS and r²SCAN"}, "the_lower_barrier_on_the_curves_is": {"the hole's": "HSE06, DD-r²SCAN, HISS and r²SCAN"}, "the_electron's_capture_is": {"inverted": "HSE06, DD-r²SCAN, HISS and r²SCAN"}, "the_hole's_capture_is": {"inverted": "HSE06, DD-r²SCAN and HISS", "not inverted": "r²SCAN"}, "range_of_λ_among_the_hybrids_as_percent_of_its_mean": 7}, "atoms_in_HSE06": {"orbital_that_takes_the_carrier": "By Löwdin's projections at x = 0.5 and one k-point, which can make like atoms differ, it has 52% on N1 (mostly p), 20% on O1 (mostly p) and 12% on O2 (mostly p), and 2% on the half of the atoms that is furthest from the defect.", "bonds_and_near_distances_that_change_most_Å_from_+3_to_+2": ["Zr3–O1 2.541 → 2.362", "Zr2–N1 3.183 → 3.047", "O1–N1 1.316 → 1.450", "O2–N1 1.336 → 1.455", "Hf3–N1 3.022 → 2.910", "Hf2–Al1 2.911 → 3.019"], "columns": "atom | place at x = 0, in Å from the defect's middle | move to x = 1, in Å | moments at x = 0 and 1, in μB | Bader charges likewise", "nearest_atoms": ["N1 | 0.66 0.33 0.39 | -0.11 0.21 -0.11 | 0.51 0.00 | 0.07 -0.37", "Al1 | 0.04 -1.49 0.14 | 0.03 0.21 0.03 | 0.03 0.00 | 2.57 2.56", "O1 | 1.74 0.60 -0.31 | 0.10 -0.04 -0.06 | 0.23 0.00 | -0.81 -0.95", "O2 | 0.81 0.61 1.69 | 0.00 0.00 0.02 | 0.13 0.00 | -0.85 -0.95", "O3 | -1.17 -1.61 1.45 | 0.01 0.01 -0.01 | 0.00 0.00 | -1.49 -1.49", "O4 | 1.27 -1.92 -1.12 | -0.03 -0.01 0.03 | 0.00 0.00 | -1.50 -1.49", "O5 | -1.37 -1.53 -1.07 | 0.01 0.01 0.01 | 0.00 0.00 | -1.48 -1.48", "O6 | 1.37 -1.96 1.41 | 0.00 0.04 0.00 | 0.01 0.00 | -1.47 -1.47", "O7 | -1.36 3.19 -1.05 | -0.02 0.05 -0.01 | 0.00 0.00 | -1.41 -1.41", "Hf1 | -2.61 2.22 0.30 | 0.03 0.00 0.00 | 0.01 0.00 | 2.76 2.76", "Zr1 | -0.07 2.25 -2.52 | 0.00 0.00 0.04 | 0.01 0.00 | 2.72 2.72", "O8 | -0.60 -3.75 -0.42 | -0.07 -0.10 -0.09 | 0.00 0.00 | -1.42 -1.39", "O9 | -3.22 0.51 -0.55 | 0.01 0.00 0.01 | 0.00 0.00 | -1.38 -1.38", "O10 | -1.83 1.15 1.91 | -0.03 0.01 0.03 | 0.00 0.00 | -1.36 -1.36", "Hf2 | -2.50 -2.90 0.21 | 0.03 0.00 -0.01 | 0.00 0.00 | 2.78 2.78", "Hf3 | 2.92 2.33 0.25 | -0.04 -0.05 -0.02 | 0.01 0.00 | 2.77 2.78", "Zr2 | -0.20 2.28 2.76 | 0.04 -0.05 -0.04 | 0.01 0.00 | 2.76 2.76", "Zr3 | 2.50 -0.58 -2.43 | -0.03 0.04 0.07 | 0.01 0.00 | 2.75 2.76"]}, "curves_in_HSE06": {"columns": "x | Q in u½Å | the cell's energy in eV above its own minimum, of Al_Hf–N_O(+3) | of Al_Hf–N_O(+2). Brackets mark a point that the curve leaves out, as one charge's electrons are changing their state there or before it, and a dash one that wasn't obtained.", "points": ["-1.62 | -4.22 | 2.633 | (6.119)", "-1.16 | -3.02 | 1.382 | (4.653)", "-0.73 | -1.90 | 0.578 | 3.343", "-0.34 | -0.88 | 0.130 | 2.179", "0.00 | 0.00 | 0.000 | 1.292", "0.25 | 0.65 | 0.077 | 0.750", "0.50 | 1.30 | 0.313 | 0.341", "0.75 | 1.96 | 0.712 | 0.086", "1.00 | 2.61 | 1.267 | 0.000", "1.32 | 3.44 | 2.175 | 0.142", "1.65 | 4.32 | (3.095) | 0.598", "2.00 | 5.23 | – | 1.392", "2.38 | 6.22 | – | 2.586"]}, "host_crystal": {"primitive_cell_Å": ["0.0000 5.0511 0.0000", "-0.0077 0.0000 5.0781", "5.2654 0.0000 -0.0080"], "supercell_matrix": [[-2, 1, -1], [1, -2, -1], [-1, -2, 1]], "nearest_image_Å": 12.5, "means_over_directions_in_r²SCAN": {"optical_permittivity": 4.88, "static_permittivity": 23.6, "mean_longitudinal_optical_phonon_meV": 83}, "masses_of_one_band_and_valley_in_HSE06": {"electron": {"density_of_states": 1.8, "harmonic_mean": 1.8}, "hole": {"density_of_states": 2.5, "harmonic_mean": 1.7}}}, "notes_on_the_results": {"notes_with_values_in_HSE06_unless_they_name_another_method": ["In Al_Hf–N_O(+2), N has left its site.", "Al_Hf–N_O(+2) is never the lowest charge (a negative U), by at least 0.03 eV: +3 and +1 are equal at 2.10 eV from the valence band's edge."]}, "run_times": ["HSE06 relaxation and search for lower electronic states in our DFT code, 3 runs (144 atoms): 29 to 35 s each on one H100.", "HSE06 in our DFT code: both charges' relaxations, the points of both curves, and the searches for lower electronic states (144 atoms): 259 s on one H100.", "HSE06 relaxation of the perfect supercell, and band edges in the primitive cell, in our DFT code (144 atoms): 24 s on one H200.", "HSE06 electron–phonon couplings with the band edges in our DFT code (144 atoms): 140 s on one H100.", "DD-r²SCAN in our DFT code: both charges' relaxations, the points of both curves, and the searches for lower electronic states (144 atoms): 294 s on one H100.", "DD-r²SCAN relaxation of the perfect supercell, and band edges in the primitive cell, in our DFT code (144 atoms): 24 s on one H200.", "HISS in our DFT code: both charges' relaxations, the points of both curves, and the searches for lower electronic states (144 atoms): 346 s on one H100.", "HISS relaxation of the perfect supercell, and band edges in the primitive cell, in our DFT code (144 atoms): 34 s on one H200.", "r²SCAN in our DFT code: both charges' relaxations, the points of both curves, and the searches for lower electronic states (144 atoms): 1,260 s on 32 vCPUs (AMD EPYC 9755).", "r²SCAN relaxation of the perfect supercell, and band edges in the primitive cell, in our DFT code (144 atoms): 17 s on 32 vCPUs (AMD EPYC)."]}